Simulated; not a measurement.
{"formula": "Cu2Au8Sn", "space_group": "Cmmm", "property": "Mössbauer parameters", "of": {"nucleus": "119Sn"}, "method": {"name": "r²SCAN", "program": "dft", "known_error": "In our tests its isomer shifts missed 27 measured ones by 0.12 mm/s on average, and its splittings were typically a quarter off, and too large for tin(II)."}, "notes": ["The parameters are for atoms at rest. Velocities are for the γ ray of 23.87 keV. The splitting has the sign of eQVzz, for the excited level's tabulated quadrupole moment Q of −132 mb (Stone, IAEA, INDC(NDS)-0833, 2021).", "The isomer shift is against CaSnO₃ or SnO₂, from the density at the nucleus by a straight line that is fitted to the measured shifts of 27 sites. How well it ranks similar crystals hasn't been tested.", "Spin–orbit coupling is left out, which can move the gradients at and beside Au and Sn. In our tests it moved some heavy elements' by next to nothing, and Bi's in Bi₂Se₃ by over half."], "structure": {"cell": {"a": 8.281, "b": 11.184, "c": 4.149}, "sites": [["Cu", "4i", 0, 0.1104, 0], ["Au", "4h", 0.1652, 0, 0.5], ["Au", "4j", 0, 0.2442, 0.5], ["Au", "8p", 0.1792, 0.3614, 0], ["Sn", "2c", 0.5, 0, 0.5]], "relaxed_in": "r²SCAN", "starting_structure": "a calculated one from the Alexandria database"}, "values": {"sites": {"Sn": {"isomer_shift_mm_per_s": 1.92, "quadrupole_splitting_mm_per_s": -0.98, "Vzz_1e21_V_per_m2": 10.9, "asymmetry": 0.72, "Vzz_axis": "along c"}}}, "ground_state": {"method": "r²SCAN", "program": "dft", "energy_above_hull_meV_per_atom": 71, "magnetic_order": "none"}, "notes_on_the_results": {"notes": ["By Löwdin's projections, Sn's valence shell holds 1.63 s and 2.95 p electrons, of which the p orbital along the axis of Vzz holds 0.90 electrons, and the two across it 1.03 each on average. These counts move charge from anions to cations, so they compare only between sites with like neighbours, and to about 0.03 electron. In our tests an imbalance of under 0.2 electron followed the gradient poorly. In a few test crystals an s electron was worth about +3.6 mm/s of shift, and a p electron −0.4."]}, "run_times": {"this_property": ["r²SCAN single point with electric field gradients (11 atoms, 960 k-points): 36 s on 16 vCPUs (Intel Xeon).", "r²SCAN single point with electric field gradients (11 atoms, 432 k-points): 84 s on 4 vCPUs (Intel Xeon).", "r²SCAN single point (11 atoms, 432 k-points): 2.0 min on 4 vCPUs (Intel Xeon).", "Together these used 23 vCPU-minutes."]}}